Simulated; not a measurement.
{"formula": "Ac2HgS4", "space_group": "C2/m", "property": "electric field gradients and quadrupole couplings", "method": {"name": "r²SCAN+rVV10", "program": "dft", "known_error": "These runs use's own PAW data, which differ from the ground state's."}, "notes": ["The gradients are for atoms at rest. Vzz is the tensor's principal value of largest size. A coupling is the size of eQVzz/h, for the isotope's tabulated quadrupole moment Q (Stone, IAEA, INDC(NDS)-0833, 2021). A site's number counts its element's sites in the structure's order.", "Spin–orbit coupling is left out, which can move the gradients at and beside Hg. In our tests it moved some heavy elements' by next to nothing, and Bi's in Bi₂Se₃ by over half.", "The remaining notes are on the crystal's structure and ground state.", "The gap in r²SCAN+rVV10 is typically 20 to 30% too narrow, by our tests."], "caution": "Some of these results are doubtful; see the notes after them.", "values": {"sites": {"Hg": {"Vzz_1e21_V_per_m2": -69.3, "asymmetry": 0.0, "Vzz_axis": "towards a neighbouring S", "isotope": "201Hg", "quadrupole_coupling_size_MHz": 649, "highest_NQR_line_MHz": 324}, "Ac1": {"Vzz_1e21_V_per_m2": 16.0, "asymmetry": 0.67}, "Ac2": {"Vzz_1e21_V_per_m2": -9.72, "asymmetry": 0.78}, "S1": {"Vzz_1e21_V_per_m2": 14.7, "asymmetry": 0.09, "isotope": "33S", "quadrupole_coupling_size_MHz": 24.6, "highest_NQR_line_MHz": 12.3}, "S2": {"Vzz_1e21_V_per_m2": 13.6, "asymmetry": 0.16, "isotope": "33S", "quadrupole_coupling_size_MHz": 22.8, "highest_NQR_line_MHz": 11.5}, "S3": {"Vzz_1e21_V_per_m2": -1.34, "asymmetry": 0.92, "isotope": "33S", "quadrupole_coupling_size_MHz": 2.25, "highest_NQR_line_MHz": 1.27}, "S4": {"Vzz_1e21_V_per_m2": 0.89, "asymmetry": 0.61, "isotope": "33S", "quadrupole_coupling_size_MHz": 1.49, "highest_NQR_line_MHz": 0.791}}}, "structure": {"cell": {"a": 17.226, "b": 4.632, "c": 12.543, "beta": 119.85}, "sites": [["Hg", "4i", 0.1253, 0, 0.1737], ["Ac", "4i", 0.1632, 0, 0.7999], ["Ac", "4i", 0.3782, 0, 0.5462], ["S", "4i", 0.0389, 0, 0.2684], ["S", "4i", 0.2019, 0, 0.0642], ["S", "4i", 0.2348, 0, 0.6204], ["S", "4i", 0.4239, 0, 0.3489]], "relaxed_in": "r²SCAN+rVV10", "starting_structure": "a calculated one from the Alexandria database"}, "ground_state": {"method": "r²SCAN+rVV10", "program": "dft", "energy_above_hull_meV_per_atom": 30, "magnetic_order": "none"}, "notes_on_the_results": {"notes": ["We haven't compared a gradient at Hg, Ac1 and Ac2 with measurement, so the known error doesn't cover it.", "Where the asymmetry is near 1, Vzz's sign and axis say little."]}, "run_times": {"this_property": ["r²SCAN+rVV10 single point with electric field gradients (14 atoms, 108 k-points): 42 s on 4 vCPUs (Intel Xeon)."]}}